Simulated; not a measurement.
{"formula": "LaPd8Cu4", "space_group": "I4/mmm", "property": "relaxed structure and formation energy", "method": {"name": "r²SCAN", "program": "dft", "known_error": "On alloys and other crystals with few anions or none in our tests, it missed measured formation enthalpies by 0.05 eV per atom and volumes by 1.5% on average. Its competing phases and elements may have used any of our builds. Put on one zero, their energies agreed within 0.13 meV per atom in nine of ten, but about one magnetic run in fifty ended in another state."}, "notes": ["A learned potential took the relaxation's first steps, and DFT finished it. No distortion of lower symmetry was looked for, except any that an order of spins or orbitals brings, so the crystal may be unstable against one.", "The hull is built from a list of measured and predicted phases of these elements, in the same method. Most of those were relaxed by a learned potential and then loosely by DFT, which in a few left the potential's cell as it was.", "In our tests the cohesive energies of 22 transition metals missed by 0.4 eV per atom on average, and a compound carries its elements' errors in proportion.", "The states at the Fermi level are averaged over about 0.1 eV.", "A label such as Pd1 counts that element's sites, in the structure's order.", "The formation energy is relative to double hcp La, fcc Pd (ferromagnetic in r²SCAN, unlike the real metal; the moments lower that metal by about 10 meV per Pd atom) and fcc Cu.", "Our list of phases has no other structure of this formula, so none was compared."], "values": {"formation_energy_eV_per_atom": -0.345, "energy_above_hull_meV_per_atom": 0, "cohesive_energy_eV_per_atom": 4.37, "band_gap_eV": 0.0, "states_at_fermi_level_per_eV_per_atom": 0.37, "unenhanced_sommerfeld_coefficient_mJ_per_K2_per_mol_of_atoms": 0.87, "density_g_per_cm3": 10.44, "volume_Å3_per_atom": 15.22, "magnetic_order": "none", "dimensions_of_bonding": 3, "is_polar": false, "nearest_neighbours_Å": {"Cu–Cu": 2.5, "Pd–Cu": 2.56, "La–Pd": 3.1}, "neighbours": {"La": "12 Pd (4 at 3.10 and 8 at 3.18 Å) and 8 Cu at 3.39 Å", "Pd1": "4 Cu at 2.70 Å, 9 Pd at 2.70 to 3.15 Å and 1 La at 3.10 Å", "Pd2": "4 Cu at 2.56 Å, 6 Pd (2 at 2.74, 2 at 2.78 and 2 at 2.83 Å) and 2 La at 3.18 Å [distorted icosahedron]", "Cu": "2 Cu at 2.50 Å, 8 Pd (4 at 2.56 and 4 at 2.70 Å) and 2 La at 3.39 Å [icosahedron]"}, "lowest_mixture_of_other_formulas": [{"formula": "PdCu", "space_group": "Pm-3m", "share_of_atoms": 0.538, "formation_energy_eV_per_atom": -0.124, "structure_is_from": "the Materials Project"}, {"formula": "LaPd5", "space_group": "P6/mmm", "share_of_atoms": 0.231, "formation_energy_eV_per_atom": -0.594, "structure_is_from": "the Materials Project"}, {"formula": "LaPd4Cu", "space_group": "Cmmm", "share_of_atoms": 0.231, "formation_energy_eV_per_atom": -0.602, "structure_is_by_analogy": true}], "energy_above_that_mixture_meV_per_atom": -2}, "structure": {"cell": {"a": 8.898, "c": 4.999}, "sites": [["La", "2a", 0, 0, 0], ["Pd", "8i", 0.3482, 0, 0], ["Pd", "8j", 0.279, 0.5, 0], ["Cu", "8f", 0.25, 0.25, 0.25]], "relaxed_in": "r²SCAN", "before_relaxation": {"source": "a calculated one from the Open Quantum Materials Database", "space_group": "I4/mmm", "cell": {"a": 8.996, "c": 5.04}, "sites": [["La", "2a", 0, 0, 0], ["Pd", "8i", 0.349, 0, 0], ["Pd", "8j", 0.2801, 0.5, 0], ["Cu", "8f", 0.25, 0.25, 0.25]]}}, "notes_on_the_results": {"notes": ["The relaxed crystal is itself among the listed phases, one from OQMD.", "No lower state came from starting with parallel spins."]}, "run_times": {"relaxation_and_ground_state": ["The learned potential PET-MAD, first guess at the structure, which DFT may not use (13 atoms): 13 s on 4 vCPUs (AMD EPYC).", "r²SCAN single point, 5 runs (13 atoms): from 8 s (45 k-points, spin-polarised) to 27 s (500 k-points) on 4 vCPUs, summing to 85 s.", "r²SCAN relaxation (13 atoms, 180 k-points, 5 steps): 26 s on 4 vCPUs (AMD EPYC).", "r²SCAN single point with band energies (13 atoms, 256 k-points, bands at 140 k-points): 29 s on 4 vCPUs (Intel Xeon 6975P-C).", "Together these used 10 vCPU-minutes."]}}